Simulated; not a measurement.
{"formula": "WSb2O6", "space_group": "P-1", "property": "point defect", "of": {"defect": "O vacancy", "site": ["O", "2i", 0.3079, 0.1173, 0.4354]}, "method": {"name": "DD-RSH-CAM supercell at one k-point, with the atoms held where r²SCAN left them after a search in PBEsol, and corrected for its size", "program": "VASP 6.6.1, with our DFT code for the band gap and the permittivities, and pydefect 0.10.1 for the correction", "known_error": "Seven anion vacancies' levels were 0.2 eV from measured ones on average."}, "notes": ["The remaining notes are on the crystal's structure and ground state.", "The gap in r²SCAN is typically 20 to 30% too narrow, by our tests."], "caution": "Some of these results are doubtful; see the notes after them.", "structure": {"cell": {"a": 7.471, "b": 7.501, "c": 10.252, "alpha": 70.81, "beta": 71.17, "gamma": 83.31}, "sites": [["W", "2i", 0.2277, 0.2714, 0.0107], ["W", "2i", 0.2681, 0.7734, -0.0002], ["Sb", "2i", 0.0683, 0.1255, 0.671], ["Sb", "2i", 0.1279, 0.5683, 0.6682], ["Sb", "2i", 0.3787, 0.9235, 0.3335], ["Sb", "2i", 0.425, 0.374, 0.3319], ["O", "2i", 0.0246, 0.7439, 0.9432], ["O", "2i", 0.0895, 0.7337, 0.1866], ["O", "2i", 0.1241, 0.8023, 0.434], ["O", "2i", 0.1942, 0.3774, 0.5635], ["O", "2i", 0.2424, 0.0895, 0.1852], ["O", "2i", 0.2504, 0.4747, 0.0599], ["O", "2i", 0.2453, 0.0253, 0.9435], ["O", "2i", 0.2659, 0.4031, 0.813], ["O", "2i", 0.3079, 0.1173, 0.4354], ["O", "2i", 0.3833, 0.69, 0.5626], ["O", "2i", 0.4011, 0.7576, 0.8147], ["O", "2i", 0.4749, 0.7541, 0.0577]], "relaxed_in": "r²SCAN", "starting_structure": "a calculated one from the Materials Cloud three-dimensional crystals database, as copied in the data set Massive Atomic Diversity"}, "values": {"host_band_gap_eV": 2.97, "stable_charges": [2, 0], "further_charges_may_be_stable": true, "transition_levels": [{"charges": "+2/0", "above_valence_band_eV": 2.56, "below_conduction_band_eV": 0.41}]}, "ground_state": {"method": "r²SCAN", "program": "our DFT code", "energy_above_hull_meV_per_atom": 0, "magnetic_order": "none"}, "notes_on_the_results": {"notes": ["Charges from +2 to 0 were calculated, in a supercell of 72 atoms whose images lie 10.0 Å apart. There, at one mean-value k-point, away from Γ, VASP relaxed nine defect structures with PBEsol, and then, with r²SCAN, the best at each charge that the defect held. A relaxation stops, often at its first step in the second functional, once it is predicted to gain under 4 meV more in the first or 8 meV in the second, and that gain is counted. One that runs out of steps may have up to 50 meV left. The size correction (after Kumagai and Oba) uses a static permittivity of 19 to 76 by axis. Of three sites it is on the one that is lowest at a charge of +2, by 0.18 and 0.55 eV in PBEsol. Its other charges were started only there, and on another site its levels may differ. Of the twelve sites that O has, only three were calculated.", "VASP then ran DD-RSH-CAM on three of the defect's structures and on the perfect cell, with the atoms held. Those are the states that were stable in r²SCAN or might become so, and the hybrid hasn't tested any other charge. The valence-band top is the perfect cell's highest level, moved by r²SCAN's step from its k-point to the true top, and the gap of 3.0 eV is DD-RSH-CAM's by our DFT code. These values leave out spin–orbit coupling, which narrows the ground state's gap by 0.02 eV. DD-RSH-CAM's share of exact exchange falls from 100% at short range to 19% at long range, which is the inverse of the crystal's electronic permittivity, and is half way between at 0.4 Å. Where a band edge is made of d levels whose shell isn't full, DD-RSH-CAM's gap can be far too wide: by 1 to 3 eV in the monoxides from MnO to NiO (Liu et al., 2020, J. Phys.: Condens. Matter 32, 015502). In our tests it is 0.7 eV too wide in TiO₂, whose shell is empty, and in LiCoO₂, whose cobalt has no moment, it is 6.5 eV where HSE06 gives 4.2.", "As the Fermi level rises through the gap, the defect's charge goes from +2 to 0. (+2/0) lies 2.56 eV above the valence-band top and 0.41 eV below the conduction-band bottom. It takes more than one electron at once (negative U), and there the charge +1 lies 0.11 eV higher. No negative state was found to be stable in the gap.", "Counting from the valence-band top, the study from r²SCAN's energies, in HSE06's gap of 2.4 eV, has (+2/0) at 1.98 eV. That puts (+2/0) 0.46 eV below HSE06's conduction-band bottom.", "At a charge of +2, its 2 nearest Sb (at first 2.00 Å away) move by 0.6 to 0.8 Å outwards. At a charge of 0, its 2 nearest Sb (at first 2.00 Å away) move about 0.2 Å inwards.", "At a charge of +1, DD-RSH-CAM leaves a force of 1.4 eV/Å, net of any in the perfect cell, on an atom of a localised state that misses being stable by 0.11 eV, so that state might gain up to some tenths of an eV by relaxing.", "No run was made at a negative charge, since the search stops where PBEsol shows no level of the defect's own for more electrons, so such a state isn't ruled out."]}, "run_times": {"this_property": ["Our DFT code, r²SCAN DFPT permittivity and Born charges with their ground state (36 atoms, 40 k-points, further k-points of its own for the field's response): 3.0 min on 16 vCPUs (AMD EPYC).", "Our DFT code, RPA@r²SCAN dielectric matrix at one q-point with its ground state (36 atoms, 2 k-points, 2,142 empty bands, 100 eV screening cutoff): 3.4 min on 16 vCPUs (Intel Xeon).", "Our DFT code, DD-RSH-CAM single point (36 atoms, 18 k-points): 3.0 min on 32 vCPUs (Intel Xeon).", "Our DFT code, r²SCAN single point (36 atoms, 18 k-points): 23 s on 4 vCPUs (Intel Xeon 6975P-C).", "Our DFT code, HSE06 single point (36 atoms, 18 k-points): 93 s on 32 vCPUs (AMD EPYC).", "Our DFT code, r²SCAN single point with band energies (36 atoms, 45 k-points, bands at 4 k-points): 56 s on 4 vCPUs (Intel Xeon 6975P-C).", "Our DFT code, r²SCAN DFPT Γ-point phonons, permittivity and Born charges with their ground state (36 atoms, 40 k-points, further k-points of its own for the field's response): 6.6 min on 16 vCPUs (AMD EPYC).", "Our DFT code, r²SCAN DFPT Γ-point phonons with their ground state (36 atoms, 140 k-points): 23 min on 16 vCPUs (AMD EPYC).", "pydefect, finite-size charge corrections, 11 runs: 2 to 3 s each on 4 vCPUs, summing to 27 s.", "Its runs, timed or not, include those on the perfect crystal, and the semilocal search for the defect's structures."]}}